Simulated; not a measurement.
{"formula": "C16H20O2P2", "space_group": "P2_1/c", "property": "Bader charges", "method": {"name": "r²SCAN+rVV10, with Bader's analysis of the density", "program": "our DFT code", "known_error": "In our tests on over 100 crystals, our DFT code's and VASP's mean charges of an element differed by 0.01 e in the median, and by about 0.3 e at most, in perchlorates, where our DFT code's match a calculation with all the electrons."}, "notes": ["Sites are numbered by element in the order of the structure's list, and are given only where an element's atoms differ by 0.05 e or more.", "A Bader charge is not an oxidation state: in a salt it's usually smaller, and in an alloy it also counts how the atoms share the space.", "Our own script averages the atoms' charges, and gives any maximum of the density on a bond between two like atoms of a non-metal or metalloid to those atoms.", "The remaining notes are on the crystal's structure and ground state.", "In a crystal of molecules, the gap in r²SCAN+rVV10 was typically 35 to 45% narrower than by G₀W₀ in our tests."], "structure": {"cell": {"a": 5.423, "b": 7.197, "c": 19.876, "beta": 105.22}, "sites": [["C", "4e", 0.0193, 0.1958, 0.2046], ["C", "4e", 0.0484, 0.0166, 0.8987], ["C", "4e", 0.1435, 0.1105, 0.1511], ["C", "4e", 0.2285, 0.2373, 0.6108], ["C", "4e", 0.3771, -0.0042, 0.1896], ["C", "4e", 0.3724, 0.5233, 0.0524], ["C", "4e", 0.4243, 0.3471, 0.0284], ["C", "4e", 0.451, 0.6815, 0.023], ["H", "4e", 0.0322, 0.5758, 0.5612], ["H", "4e", 0.0393, 0.5861, 0.2651], ["H", "4e", 0.1009, 0.1316, 0.8693], ["H", "4e", 0.1495, 0.7222, 0.8208], ["H", "4e", 0.1543, 0.2145, 0.7408], ["H", "4e", 0.221, 0.5598, 0.4243], ["H", "4e", 0.315, 0.6172, 0.718], ["H", "4e", 0.4168, 0.6793, 0.5392], ["H", "4e", 0.4753, 0.5647, 0.6534], ["H", "4e", 0.5126, 0.0817, 0.2271], ["P", "4e", 0.209, 0.4987, 0.1193], ["O", "4e", 0.3421, 0.2982, 0.5613]], "relaxed_in": "r²SCAN+rVV10", "starting_structure": "a measured one from the Crystallography Open Database"}, "values": {"mean_charges_e": {"C": -0.04, "H": 0.02, "P": 1.27, "O": -1.17}, "charges_of_unlike_sites_e": {"C1": -0.03, "C2": -0.02, "C3": 0.12, "C4": -0.23, "C5": -0.03, "C6": -0.6, "C7": 0.45, "C8": 0.03, "H1": 0.01, "H2": 0.02, "H3": 0.02, "H4": 0.01, "H5": 0.01, "H6": 0.02, "H7": 0.02, "H8": 0.08, "H9": 0.01, "H10": 0.02}, "mean_basin_volumes_Å3": {"C": 9.9, "H": 6.7, "P": 25.2, "O": 13.5}}, "ground_state": {"method": "r²SCAN+rVV10", "program": "our DFT code", "energy_above_hull_meV_per_atom": 187, "magnetic_order": "none"}, "run_times": {"this_property": ["Our DFT code, r²SCAN+rVV10 single point with Bader charges (80 atoms, 60 k-points): 33 s on 16 vCPUs (AMD EPYC)."]}}